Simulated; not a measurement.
{"formula": "NaPb2MnBr8", "space_group": "P2/m", "property": "plasma frequency and Fermi velocity", "method": {"name": "r²SCAN+U+rVV10 (U = 1.7 eV on Mn)", "program": "The DFT code and BoltzTraP2 26.3.1", "known_error": "In our tests on 28 metals, its plasma frequencies missed the measured ones by 13% in the median and were mostly too high, most of all in the magnets Fe and FeSn, at 1.7 and 2.6 times the measured."}, "notes": ["BoltzTraP2 interpolated the bands from 425 irreducible k-points. The sums over the Fermi surface are at 300 K, without spin–orbit coupling. The plasma frequency is Drude's, unscreened. All electrons are taken to have one mean free path λ, which isn't calculated. Correlations that make electrons heavier are left out.", "These figures depend on the U, and this method can leave a real Mott insulator metallic.", "These are the figures of the magnetic order that is given, and can change much with that order.", "The remaining notes are on the crystal's structure and ground state.", "r²SCAN+U+rVV10 can choose the wrong magnetic order, or give one to a crystal that really has none."], "caution": "The crystal's structure or ground state is in some doubt; see the notes after the results.", "values": {"plasma_frequency_eV": 1.38, "rms_fermi_velocity_1e5_m_per_s": 2.75, "resistivity_times_mean_free_path_1e-16_ohm_m2": 75.8, "lowest_plasma_frequency_eV": 0.55, "highest_plasma_frequency_eV": 2.04, "resistivity_times_mean_free_path_along_best_axis_1e-16_ohm_m2": 37.6, "resistivity_times_mean_free_path_along_worst_axis_1e-16_ohm_m2": 377, "spin_polarisation_of_current_percent": 84}, "structure": {"cell": {"a": 6.479, "b": 8.562, "c": 6.829, "beta": 91.44}, "sites": [["Na", "1a", 0, 0, 0], ["Pb", "2l", 0.5, 0.2544, 0.5], ["Mn", "1b", 0, 0.5, 0], ["Br", "2m", 0.2537, 0, 0.6573], ["Br", "2n", 0.2284, 0.5, 0.6786], ["Br", "4o", 0.2323, 0.2749, 0.1442]], "relaxed_in": "r²SCAN+U+rVV10 (U = 1.7 eV on Mn)", "starting_structure": "a calculated one from the Alexandria database"}, "ground_state": {"method": "r²SCAN+U+rVV10", "program": "dft", "energy_above_hull_meV_per_atom": 76, "magnetic_order": "ferromagnetic", "kind_of_order_is_decided_in_this_method": false}, "notes_on_the_results": {"notes": ["The plasma frequency is 2.04 eV at 2° from [101], 1.09 at 5° from [10−1] and 0.55 along b, with a root mean square of 1.38.", "The resistivity times λ is 37.6 × 10⁻¹⁶ Ω m² at 2° from [101], 97.0 at 5° from [10−1] and 377 along b, with a harmonic mean of 75.8.", "The mean plasma frequency is 1.32 eV for the majority spin and 0.39 eV for the minority spin, which add in squares. In these sums the two spins have 0.25 and 0.06 states per eV and atom, with root-mean-square velocities of 2.92 and 1.84 × 10⁵ m/s. With one relaxation time, the current's spin polarisation is 84%, in favour of the majority spin.", "The remaining notes are on the crystal's structure and ground state.", "The magnetic order is undecided, since the lowest states are too close to rank with confidence.", "The ground state's Fermi level lies about 0.5 eV below a gap of about 2.9 eV, with 1 hole between them for every 12 atoms.", "The crystal comes out as a metal with its U, which suits insulators: a U favours moments, and an order of charges or orbitals that would open a gap can be missed."]}, "run_times": {"this_property": ["r²SCAN+U+rVV10 single point with band energies, 5 runs (12 atoms, 240 k-points, spin-polarised): from 42 s (bands at 168 k-points) to 85 s (bands at 320 k-points) on 16 vCPUs (Intel Xeon), summing to 5.3 min.", "BoltzTraP2, band interpolation and Boltzmann transport, 3 runs (12 atoms, 6 bands): from 2 s (65 irreducible k-points) to 3 s (425 irreducible k-points) on 4 vCPUs (Intel Xeon), summing to 7 s.", "Together these used 85 vCPU-minutes."]}}